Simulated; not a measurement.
{"material": "amorphous SiO₂/largely crystalline HfO₂ with an oxide layer of Ca, at 3.6×10¹⁴ cations/cm²", "family": "thinner and thicker dipole layers between amorphous silica and largely crystalline hafnia", "design": {"dopant": "Ca", "codopant": null, "share": 50, "cations": 4}, "added_cations_1e14_per_cm2": {"Ca": 3.63}, "method": "Learned potentials made this structure. NEP89 quenched the two films, and PET-MAD relaxed them, and then, with every mass set to 25 u, melted the middle of the stack at 5000 K, held it at 3200 K for 4.5 ps, cooled it to 1400 K in 9 ps and then to 100 K, and relaxed it. r²SCAN at 500 eV (PAW, Γ point, dipole correction) then relaxed it for up to 12 steps, towards 0.12 eV/Å. Atoms tagged 0 stayed where the potentials put them, and those tagged 2 moved as one body. The undoped stacks' and crystalline oxides' values were calculated beforehand in the DFT code, with the same PAW files. A threshold shift is the vacuum step of a blank, which is the same stack with a layer of HfO₂, less this stack's. The blank's layer has as many cations as this one. What HSE06 adds to the blank is taken from a blank with eight. No cell was tested for whether bonds still join the silica to the hafnia.", "check_against_measurements": "At this dose the method failed its check. With La, Al and Y, mean shifts from the blank were 0.165 V off, where predicting no shift gives 0.166, though the three came out in the measured order. From the stack with no layer, which wasn't the check's zero, they were 0.05 V off. The measured values were interpolated or scaled from other doses, and the other elements and quantities are unchecked at this one. No measured shift was compared for Ca.", "limits": "There is no silicon channel, gate metal or fixed charge, and the layer was put at the interface by hand. The potentials have no explicit long-range electrostatics. PET-MAD's energies favour large dipoles more than r²SCAN's do, so it probably exaggerates differences between layers. The slab's free faces can set its gap. The melt's height is fixed by an assumed volume for each oxide, which the added thickness mostly repeats.", "note": "This is one small glass. Its step scatters from glass to glass by 0.6 to 1.2 V, depending on the layer, so only the mean of many is a prediction. A state's shares are as the DFT code divides it among the atoms, and another division would give other shares.", "zero_of_the_shifts": "The blank only adds HfO₂ to HfO₂, which should shift nothing, yet its vacuum step lies 0.21 ± 0.05 V from that of the stack with no layer, for an unknown cause. So the zero of these shifts is unsure by about that much, and those from the blank were mostly more negative than the measured ones.", "threshold_shift_of_all_cells_V": {"mean": -0.455, "standard_error": 0.08, "cells": 128, "mean_from_the_stack_with_no_layer": -0.241}, "r2SCAN": {"vacuum_step_hafnia_less_silica_eV": -0.828, "slab_gap_eV": 4.02, "highest_filled_state_shares": {"O": 0.94, "Si": 0.05, "Hf": 0.0, "Ca": 0.01}, "lowest_empty_state_shares": {"O": 0.4, "Si": 0.0, "Hf": 0.59, "Ca": 0.0}, "threshold_shift_V": -0.095, "largest_force_left_eV_per_angstrom": 0.08, "dopants": {"Ca": {"effective_coordination_number": 4.78, "oxygen_bond_angstrom": 2.332, "share_of_its_oxygens_on_Si": 0.58, "share_of_its_oxygens_on_Hf": 0.79}}, "Si_O_Si_bridges": 42, "oxygens_on_one_Si": 12, "O_O_bonds": 0}, "structure_from_the_learned_potentials": {"cell_angstrom": [10.5, 10.5, 28.0], "elements": "O O Si Si Si O O O Si O O Si O O Si O Si O Si Si O O O O O Si O Si O O O O Si O Si Si O O Si O O O O Si O O O O O O Si O O Si O O O O O O Si O Si O Si Si O O O Si Si O O O O O O O Hf O O Hf O Hf O Hf Hf O Hf O Hf Hf O O Hf O O O Hf O O O O O O Hf O O Hf O O Hf O O Hf O Hf O Hf O Hf Hf Hf O Hf O Hf O O O Hf O O O O O O O O O Hf O O Hf Ca Ca Ca Ca O O O O", "tags": "11100011100110011011101000011110000000100010011110101111001111101011100022111121112122111221121122212221122111211111211112212211121212112211111211111111", "positions_angstrom": [[5.348, 9.269, 10.866], [0.12, 0.793, 10.193], [0.748, 6.785, 11.149], [5.177, 0.056, 7.127], [10.236, 8.836, 7.512], [8.065, 0.122, 8.826], [2.192, 3.41, 13.26], [1.669, 8.006, 11.682], [6.314, 1.522, 12.235], [1.141, 4.42, 7.906], [4.697, 5.555, 5.946], [0.812, 4.117, 12.833], [7.843, 1.826, 11.731], [2.021, 5.082, 5.541], [1.091, 3.98, 6.34], [1.914, 8.185, 14.304], [5.093, 9.573, 16.396], [6.965, 6.523, 7.089], [9.338, 10.308, 9.86], [4.865, 5.203, 9.734], [1.071, 6.404, 9.611], [5.476, 10.496, 8.69], [8.061, 7.015, 9.453], [4.266, 1.364, 6.727], [8.49, 2.088, 7.097], [3.159, 6.142, 6.072], [2.283, 10.496, 5.756], [4.713, 0.026, 10.122], [1.083, 5.474, 12.016], [2.133, 2.342, 10.737], [4.972, 6.797, 10.103], [9.384, 10.019, 6.717], [2.674, 8.983, 6.27], [4.204, 9.258, 6.847], [2.622, 1.268, 6.74], [8.585, 3.684, 6.753], [8.774, 4.814, 7.933], [2.877, 6.382, 7.659], [1.79, 1.078, 9.888], [6.706, 0.15, 6.52], [2.934, 7.616, 5.388], [1.292, 8.655, 7.101], [0.387, 4.6, 14.344], [8.154, 0.487, 7.248], [1.854, 2.555, 6.161], [6.928, 7.526, 11.785], [3.275, 4.844, 9.643], [6.166, 0.436, 13.355], [5.632, 4.552, 11.018], [9.471, 7.399, 7.32], [6.254, 4.462, 12.531], [7.084, 4.106, 6.162], [7.876, 4.265, 12.571], [8.679, 2.837, 12.748], [5.714, 2.934, 12.982], [5.143, 6.382, 16.844], [10.009, 3.853, 5.907], [5.543, 4.683, 8.31], [2.866, 10.086, 13.105], [8.576, 9.395, 11.016], [8.301, 7.76, 10.88], [4.148, 7.73, 12.527], [2.701, 8.478, 12.875], [2.164, 1.002, 8.299], [5.315, 7.761, 11.368], [2.068, 5.464, 8.722], [0.778, 0.236, 16.775], [3.088, 10.497, 10.298], [5.904, 5.623, 13.58], [8.352, 6.4, 7.952], [6.032, 5.204, 6.836], [10.206, 9.215, 9.093], [9.422, 2.937, 20.968], [1.916, 9.798, 20.349], [2.572, 3.06, 17.234], [8.547, 2.184, 14.232], [5.475, 9.031, 17.922], [2.059, 5.666, 16.585], [3.358, 8.198, 20.797], [7.48, 4.701, 15.683], [7.689, 4.138, 18.943], [8.857, 8.141, 17.184], [10.0, 8.281, 22.612], [5.936, 3.258, 19.539], [1.946, 1.203, 22.274], [3.127, 1.161, 20.611], [0.683, 10.24, 18.733], [5.046, 5.321, 19.472], [6.624, 6.46, 15.312], [4.176, 2.98, 20.763], [8.733, 1.018, 20.763], [1.874, 10.301, 14.975], [0.173, 0.51, 14.333], [6.857, 4.354, 21.508], [5.975, 10.076, 19.711], [3.934, 4.204, 15.414], [9.812, 6.631, 20.726], [7.259, 7.344, 22.539], [5.984, 6.218, 21.587], [2.782, 1.618, 15.194], [9.927, 9.772, 20.472], [1.551, 3.153, 20.474], [2.027, 8.249, 22.427], [6.964, 1.54, 19.921], [3.459, 9.87, 16.463], [0.673, 6.524, 22.187], [1.77, 6.413, 20.489], [4.679, 1.009, 18.998], [6.071, 7.082, 18.573], [2.468, 4.778, 18.851], [1.939, 4.628, 22.497], [3.79, 1.433, 17.203], [8.657, 9.992, 16.27], [5.261, 1.328, 10.984], [9.591, 1.272, 15.907], [0.168, 8.375, 18.185], [8.766, 4.841, 20.728], [7.559, 6.593, 17.351], [0.97, 3.052, 18.505], [10.175, 3.142, 12.229], [1.223, 6.47, 18.306], [3.07, 4.774, 20.788], [0.558, 2.986, 22.168], [5.126, 3.186, 17.663], [8.429, 8.141, 21.134], [9.942, 1.021, 22.455], [2.029, 3.639, 15.309], [10.259, 4.674, 18.874], [10.052, 1.394, 19.034], [7.426, 9.934, 21.131], [3.896, 4.887, 17.287], [9.963, 4.812, 22.508], [8.193, 2.442, 16.856], [5.443, 7.989, 20.35], [7.434, 6.478, 20.136], [2.934, 7.7, 18.868], [3.988, 6.364, 21.849], [4.354, 10.122, 21.035], [5.811, 8.581, 15.347], [7.771, 8.68, 18.913], [8.757, 4.342, 17.203], [0.109, 3.133, 16.594], [10.047, 6.376, 16.913], [0.734, 9.871, 22.061], [6.439, 2.647, 15.415], [0.173, 6.721, 14.78], [3.344, 1.738, 12.461], [7.617, 9.546, 14.19], [8.358, 7.532, 15.045], [9.671, 7.102, 11.487], [5.532, 0.668, 16.311], [2.21, 1.209, 18.762]]}, "structure_after_r2SCAN": {"cell_angstrom": [10.5, 10.5, 28.0], "elements": "O O Si Si Si O O O Si O O Si O O Si O Si O Si Si O O O O O Si O Si O O O O Si O Si Si O O Si O O O O Si O O O O O O Si O O Si O O O O O O Si O Si O Si Si O O O Si Si O O O O O O O Hf O O Hf O Hf O Hf Hf O Hf O Hf Hf O O Hf O O O Hf O O O O O O Hf O O Hf O O Hf O O Hf O Hf O Hf O Hf Hf Hf O Hf O Hf O O O Hf O O O O O O O O O Hf O O Hf Ca Ca Ca Ca O O O O", "tags": "11100011100110011011101000011110000000100010011110101111001111101011100022111121112122111221121122212221122111211111211112212211121212112211111211111111", "positions_angstrom": [[5.282, 9.054, 10.755], [0.119, 0.771, 10.186], [0.734, 6.612, 11.16], [5.177, 0.056, 7.127], [10.236, 8.836, 7.512], [8.065, 0.122, 8.826], [2.208, 3.192, 13.192], [1.762, 7.741, 11.665], [6.359, 1.219, 12.213], [1.141, 4.42, 7.906], [4.697, 5.555, 5.946], [0.807, 3.847, 12.75], [7.865, 1.54, 11.649], [2.021, 5.082, 5.541], [1.091, 3.98, 6.34], [1.976, 7.846, 14.273], [5.092, 9.134, 16.312], [6.965, 6.523, 7.089], [9.329, 10.298, 9.866], [4.862, 5.041, 9.754], [1.025, 6.342, 9.599], [5.476, 10.496, 8.69], [8.072, 6.987, 9.46], [4.266, 1.364, 6.727], [8.49, 2.088, 7.097], [3.159, 6.142, 6.072], [2.283, 10.496, 5.756], [4.668, -0.138, 10.09], [0.989, 5.248, 11.973], [2.2, 2.225, 10.762], [5.087, 6.588, 10.171], [9.384, 10.019, 6.717], [2.674, 8.983, 6.27], [4.204, 9.258, 6.847], [2.622, 1.268, 6.74], [8.585, 3.684, 6.753], [8.774, 4.814, 7.933], [2.877, 6.382, 7.659], [1.793, 1.002, 9.886], [6.706, 0.15, 6.52], [2.934, 7.616, 5.388], [1.292, 8.655, 7.101], [0.339, 4.248, 14.275], [8.154, 0.487, 7.248], [1.854, 2.555, 6.161], [6.992, 7.488, 11.835], [3.251, 4.798, 9.636], [6.259, 0.136, 13.342], [5.594, 4.232, 10.965], [9.471, 7.399, 7.32], [6.27, 4.147, 12.454], [7.084, 4.106, 6.162], [7.894, 3.971, 12.463], [8.71, 2.551, 12.668], [5.776, 2.63, 12.964], [5.124, 5.924, 16.75], [10.009, 3.853, 5.907], [5.543, 4.683, 8.31], [2.901, 9.789, 13.062], [8.591, 9.341, 11.002], [8.341, 7.711, 10.882], [4.243, 7.505, 12.562], [2.771, 8.186, 12.866], [2.164, 1.002, 8.299], [5.374, 7.601, 11.389], [2.068, 5.464, 8.722], [0.784, -0.139, 16.686], [3.043, 10.352, 10.242], [5.919, 5.332, 13.468], [8.352, 6.4, 7.952], [6.032, 5.204, 6.836], [10.206, 9.215, 9.093], [9.431, 2.438, 20.864], [1.926, 9.299, 20.245], [2.56, 2.596, 17.137], [8.612, 1.879, 14.138], [5.469, 8.564, 17.826], [2.012, 5.219, 16.503], [3.368, 7.699, 20.694], [7.433, 4.252, 15.604], [7.675, 3.655, 18.833], [8.836, 7.697, 17.097], [10.01, 7.782, 22.508], [5.938, 2.75, 19.432], [1.956, 0.704, 22.17], [3.137, 0.662, 20.507], [0.703, 9.759, 18.627], [5.046, 4.826, 19.385], [6.628, 6.04, 15.245], [4.185, 2.481, 20.66], [8.743, 0.52, 20.659], [1.856, 9.935, 14.902], [0.134, 0.049, 14.222], [6.867, 3.855, 21.404], [5.99, 9.596, 19.618], [3.908, 3.793, 15.331], [9.822, 6.132, 20.623], [7.269, 6.845, 22.435], [5.993, 5.719, 21.483], [2.758, 1.244, 15.057], [9.936, 9.274, 20.368], [1.561, 2.654, 20.37], [2.037, 7.75, 22.324], [6.978, 1.047, 19.826], [3.457, 9.454, 16.376], [0.682, 6.025, 22.084], [1.78, 5.914, 20.385], [4.705, 0.561, 18.907], [6.039, 6.594, 18.482], [2.454, 4.288, 18.748], [1.949, 4.13, 22.393], [3.798, 0.992, 17.126], [8.675, 9.551, 16.168], [5.237, 1.083, 11.031], [9.584, 0.844, 15.798], [0.201, 7.914, 18.018], [8.776, 4.342, 20.625], [7.527, 6.157, 17.254], [0.961, 2.554, 18.408], [10.196, 2.858, 12.129], [1.191, 5.975, 18.247], [3.08, 4.275, 20.684], [0.568, 2.487, 22.064], [5.116, 2.728, 17.556], [8.439, 7.642, 21.03], [9.952, 0.522, 22.352], [1.988, 3.255, 15.235], [10.256, 4.171, 18.808], [10.064, 0.898, 18.937], [7.436, 9.435, 21.028], [3.886, 4.434, 17.196], [9.972, 4.313, 22.405], [8.18, 1.98, 16.759], [5.453, 7.49, 20.246], [7.442, 5.996, 20.026], [2.953, 7.197, 18.772], [3.998, 5.866, 21.745], [4.364, 9.623, 20.932], [5.818, 8.149, 15.261], [7.775, 8.233, 18.815], [8.734, 3.891, 17.102], [0.096, 2.702, 16.494], [9.992, 5.869, 16.887], [0.744, 9.372, 21.958], [6.444, 2.18, 15.32], [0.264, 6.335, 14.822], [3.352, 1.473, 12.498], [7.629, 9.081, 14.072], [8.38, 7.093, 15.002], [9.691, 7.038, 11.504], [5.536, 0.219, 16.23], [2.228, 0.723, 18.662]]}, "run_times": ["melt and quench of 2 cells with the learned potential PET-MAD, 64 runs (152 atoms): 1,801 to 5,402 s each on 4 vCPUs (AMD EPYC, Intel Xeon).", "r²SCAN relaxation, 128 runs (152 atoms): 85 to 883 s each on 16 vCPUs (AMD EPYC, Intel Xeon).", "HSE06 single point, 4 runs (152 atoms): 352 to 643 s each on 16 vCPUs (AMD EPYC, Intel Xeon)."]}